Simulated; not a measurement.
{"conductor": "Cu (fcc)", "space_group": "Fm-3m (225)", "shape": "a free-standing (111) film", "atoms_in_the_bare_cut's_repeat": "Cu6", "cover_on_the_upper_face": "H", "nominal_thickness_nm_at_r²SCAN's_lattice": 1.24, "series": ["The (111) films of Cu (fcc), with H on the upper face", "Covers on the 1.24 nm (111) film of Cu (fcc)"], "about": "The ballistic conductance counts the channels that are open along the current, with the atoms at rest. It's the most that this perfect periodic structure could pass, with ideal contacts, and isn't a resistivity: a real line conducts far less once it's longer than a mean free path, and roughness can scatter its surface's states most.", "method": "Plane-wave PAW DFT in VASP, in r²SCAN, PBEsol and RPBE, at 450 eV, with the datasets H and Cu, about 13 Å of vacuum and no dipole correction. The structure is r²SCAN's, and in PBEsol and RPBE it's scaled evenly to that method's own bulk volume, without being relaxed again. The self-consistent run, which gives the work function, has a Gaussian smearing of 0.06 eV, and k-points that span 96 Å or more. In its fixed potential we took the bands and their slopes at 1558 k-points in r²SCAN, on a mesh that is 3 times as fine near the Fermi level. Our own script then continued each level linearly across its cell of that mesh, found the chemical potential at 300 K, and averaged the number of open channels over the electrons' energies. The bulk's values are calculated likewise, along the same direction. The nominal thickness is that of a layer that holds the conductor's atoms at the bulk's mean volume for an atom. The adsorption energy is over the bare film and half of a molecule of H2, at 0 K and with no zero-point energy, so a negative one binds. 1 fΩ m² is 10⁻¹⁵ Ω m², and one quantum is 77.5 µS.", "structure_found_by": "It's a flat cut through the crystal. It keeps r²SCAN's bulk lattice along its plane, in the shortest repeat. PBEsol relaxed all its atoms, both as cut and from a shaken start with no symmetry. The shaken one ended no lower, to within 4 meV, so r²SCAN then relaxed the other. Longer repeats and other packings weren't searched, so it needn't be the lowest form, and a real film might reconstruct or break up. One H atom in each 2 of those repeats was then set on the upper face at 6 places in turn, and the whole film was shaken and relaxed in PBEsol. Those ended up to 0.01 eV apart, and r²SCAN relaxed the lowest, in any symmetry that it nearly had and that cost it no energy. Other coverages, other orders and starts beneath the face weren't tried. The cover has one atom in every 2 repeats of the bare film, or 9.0 per nm². It's perfectly ordered, so it changes the bands but scatters nothing. Its atoms lie 2.5 Å apart, in rows that are 4.4 Å apart and run at 60° to [10-1] and 30° to [1-21]. r²SCAN's relaxation has 0.1 eV of smearing, and k-points that span 40 Å or more. With those it also tried a start with parallel moments and one with mixed signs. No moment of 0.1 μB stayed that lowers the cell by 3 meV, so the final runs start with no spin.", "tests": "Our sums gave free electrons' exact conductance within 1% in one, two and three dimensions, but they can miscount at a node or a small gap, usually upwards, unless the mesh there is very fine. Several metals' bulk conductances are within about 1% of those that a second code, our DFT code, gave by another method, and CoSi's and CuAl2's within 3%. A finer mesh moved most tested bulks' by at most about 1%. In seven films, of Cu, Ru, Mo, NiAl, MoP, CoSi and NbAs, a cutoff of 600 eV, 5 Å more vacuum, denser k-points or a finer mesh for the bands moved r²SCAN's conductance by at most 1.1%, its excess energy by 0.4% and its work function by 0.03 eV (0.7%). ", "lab_check": "The conductance hasn't been checked against measurements. The work functions missed our check, on 24 clean faces of ten elements, in films of 1.5 nm or more, against Derry, Kern and Worth's recommended values (as arXiv:1902.07811 quotes them). On average r²SCAN's were 0.28 eV (5.9%) off, PBEsol's 0.20 eV (4.2%) and RPBE's 0.41 eV (8.7%), mostly too low, where our mark was 5%. Their changes between faces were 38 to 43% off, against a mark of 35%, though about 89% had the right sign.", "results": {"r²SCAN": {"ballistic_conductance_along": {"[10-1]": {"in_quanta_of_2e2_over_h_per_nm_of_width": 13.5, "per_area_of_the_cross_section_per_fOhm_m2": 0.848, "the_bulk's_per_fOhm_m2": 1.17, "over_the_bulk's": 0.722, "over_the_bare_film's": 0.696, "quanta_with_the_chemical_potential_shifted_by_eV": {"-0.2": 12.0, "-0.1": 12.6, "+0.1": 13.0, "+0.2": 12.4}, "conductivity_over_the_bulk's_if_all_states_had_one_lifetime": 0.504}, "[1-21]": {"in_quanta_of_2e2_over_h_per_nm_of_width": 14.7, "per_area_of_the_cross_section_per_fOhm_m2": 0.921, "the_bulk's_per_fOhm_m2": 1.13, "over_the_bulk's": 0.816, "over_the_bare_film's": 0.812, "quanta_with_the_chemical_potential_shifted_by_eV": {"-0.2": 13.8, "-0.1": 13.7, "+0.1": 14.2, "+0.2": 13.8}, "conductivity_over_the_bulk's_if_all_states_had_one_lifetime": 0.578}}, "density_of_states_at_the_chemical_potential_per_eV_and_atom_of_the_conductor": 0.321, "the_bulk's_density_of_states": 0.282, "mean_of_the_two_faces'_work_functions_eV": 4.84, "adsorption_energy_eV_per_atom": -0.27}, "PBEsol": {"lengths_scaled_by": 0.9966, "ballistic_conductance_along": {"[10-1]": {"in_quanta_of_2e2_over_h_per_nm_of_width": 13.7, "per_area_of_the_cross_section_per_fOhm_m2": 0.863, "the_bulk's_per_fOhm_m2": 1.18, "over_the_bulk's": 0.729, "over_the_bare_film's": 0.702, "quanta_with_the_chemical_potential_shifted_by_eV": {"-0.2": 12.4, "-0.1": 12.9, "+0.1": 13.2, "+0.2": 12.8}, "conductivity_over_the_bulk's_if_all_states_had_one_lifetime": 0.516}, "[1-21]": {"in_quanta_of_2e2_over_h_per_nm_of_width": 14.7, "per_area_of_the_cross_section_per_fOhm_m2": 0.925, "the_bulk's_per_fOhm_m2": 1.14, "over_the_bulk's": 0.814, "over_the_bare_film's": 0.809, "quanta_with_the_chemical_potential_shifted_by_eV": {"-0.2": 14.1, "-0.1": 13.7, "+0.1": 14.2, "+0.2": 14.1}, "conductivity_over_the_bulk's_if_all_states_had_one_lifetime": 0.579}}, "density_of_states_at_the_chemical_potential_per_eV_and_atom_of_the_conductor": 0.335, "the_bulk's_density_of_states": 0.295, "mean_of_the_two_faces'_work_functions_eV": 4.92, "adsorption_energy_eV_per_atom": -0.37}, "RPBE": {"lengths_scaled_by": 1.0272, "ballistic_conductance_along": {"[10-1]": {"in_quanta_of_2e2_over_h_per_nm_of_width": 13.1, "per_area_of_the_cross_section_per_fOhm_m2": 0.799, "the_bulk's_per_fOhm_m2": 1.12, "over_the_bulk's": 0.715, "over_the_bare_film's": 0.695, "quanta_with_the_chemical_potential_shifted_by_eV": {"-0.2": 11.7, "-0.1": 11.9, "+0.1": 12.7, "+0.2": 11.9}, "conductivity_over_the_bulk's_if_all_states_had_one_lifetime": 0.5}, "[1-21]": {"in_quanta_of_2e2_over_h_per_nm_of_width": 14.3, "per_area_of_the_cross_section_per_fOhm_m2": 0.873, "the_bulk's_per_fOhm_m2": 1.07, "over_the_bulk's": 0.814, "over_the_bare_film's": 0.815, "quanta_with_the_chemical_potential_shifted_by_eV": {"-0.2": 13.7, "-0.1": 13.1, "+0.1": 13.9, "+0.2": 13.2}, "conductivity_over_the_bulk's_if_all_states_had_one_lifetime": 0.578}}, "density_of_states_at_the_chemical_potential_per_eV_and_atom_of_the_conductor": 0.351, "the_bulk's_density_of_states": 0.309, "mean_of_the_two_faces'_work_functions_eV": 4.62, "adsorption_energy_eV_per_atom": -0.04}}, "agreement_on_the_conductance_per_area": {"[10-1]": {"range_across_methods_as_percent_of_their_mean": 8, "it_is": "below the bulk's in every method"}, "[1-21]": {"range_across_methods_as_percent_of_their_mean": 6, "it_is": "below the bulk's in every method"}}, "inside_the_film": {"about": "In r²SCAN. The shares of the conductance along [10-1] weigh each state by its projections on the atoms' spheres, which favour d orbitals.", "layers": 6, "spacings_of_the_top_layers_in_the_bulk_and_here_A": [[2.064, 2.092], [2.064, 2.062], [2.064, 2.065]], "the_cover": {"atoms_per_nm2": 9.0, "height_over_the_conductor's_highest_atom_A": 0.85, "bonds_within_1.25_times_its_shortest_A": {"Cu": [1.7, 1.7, 1.74]}, "percent_of_the_conductance": 0.9}, "percent_of_the_conductance_by_layer_from_the_top": [["Cu2", 15.8], ["Cu2", 16.3], ["Cu2", 16.9], ["Cu2", 17.2], ["Cu2", 16.0], ["Cu2", 17.0]]}, "structure_in_r²SCAN": {"repeat_A": [[3.7926, 2.1896, 0.0], [-1.2642, 2.1896, 0.0]], "currents'_directions": {"[10-1]": [1.0, 0.0, 0.0], "[1-21]": [0.0, -1.0, 0.0]}, "atoms_A": [["Cu", 2.542, 1.358, 7.545], ["Cu", 1.272, 0.625, 9.587], ["Cu", 0.0, -0.11, 11.645], ["Cu", 2.526, 1.348, 13.714], ["Cu", 1.258, 0.617, 15.737], ["Cu", -0.021, -0.122, 17.92], ["Cu", 3.806, 3.547, 7.544], ["Cu", 2.535, 2.814, 9.59], ["Cu", 1.262, 2.078, 11.653], ["Cu", 3.777, 3.531, 13.714], ["Cu", 2.52, 2.805, 15.815], ["Cu", 1.244, 2.068, 17.815], ["H", -0.01, 1.344, 18.772]]}, "run_times": ["r²SCAN relaxation of a bulk crystal, in VASP (1 atoms): 18 s on 16 vCPUs (AMD EPYC).", "r²SCAN bands of a bulk crystal, in VASP (1 atoms): 175 s on 16 vCPUs (AMD EPYC).", "PBEsol relaxation of a bulk crystal, in VASP, 2 runs (1 atoms): 5 to 10 s each on 16 vCPUs (AMD EPYC).", "PBEsol bands of a bulk crystal, in VASP (1 atoms): 83 s on 16 vCPUs (AMD EPYC).", "RPBE relaxation of a bulk crystal, in VASP, 2 runs (1 atoms): 6 to 14 s each on 16 vCPUs (AMD EPYC).", "RPBE bands of a bulk crystal, in VASP (1 atoms): 78 s on 16 vCPUs (AMD EPYC).", "PBEsol relaxation of a film, in VASP, 9 runs (6 to 13 atoms): 57 to 2,493 s each on 16 vCPUs (AMD EPYC, Intel Xeon).", "r²SCAN relaxation of a film, in VASP, 2 runs (6 to 13 atoms): 193 to 840 s each on 16 vCPUs (AMD EPYC).", "r²SCAN single point of a film, in VASP, 5 runs (6 to 13 atoms): 118 to 580 s each on 16 vCPUs (AMD EPYC).", "r²SCAN bands of a film, in VASP, 2 runs (6 to 13 atoms): 1,598 to 6,093 s each on 16 vCPUs (AMD EPYC).", "r²SCAN single point of a bulk crystal, in VASP (1 atoms): 161 s on 16 vCPUs (AMD EPYC).", "PBEsol bands of a film, in VASP, 2 runs (6 to 13 atoms): 781 to 3,398 s each on 16 vCPUs (AMD EPYC, Intel Xeon).", "PBEsol single point of a bulk crystal, in VASP (1 atoms): 61 s on 16 vCPUs (AMD EPYC).", "RPBE bands of a film, in VASP, 2 runs (6 to 13 atoms): 908 to 5,233 s each on 16 vCPUs (AMD EPYC, Intel Xeon).", "RPBE single point of a bulk crystal, in VASP (1 atoms): 91 s on 16 vCPUs (AMD EPYC).", "r²SCAN relaxation of a molecule, in VASP, 2 runs (2 atoms): 26 to 31 s each on 16 vCPUs (AMD EPYC).", "r²SCAN single point of a molecule, in VASP (2 atoms): 12 s on 16 vCPUs (AMD EPYC).", "PBEsol single point of a film, in VASP (6 atoms): 226 s on 16 vCPUs (AMD EPYC).", "PBEsol relaxation of a molecule, in VASP, 2 runs (2 atoms): 6 to 11 s each on 16 vCPUs (AMD EPYC, Intel Xeon).", "PBEsol single point of a molecule, in VASP (2 atoms): 7 s on 16 vCPUs (AMD EPYC).", "RPBE single point of a film, in VASP (6 atoms): 296 s on 16 vCPUs (AMD EPYC).", "RPBE relaxation of a molecule, in VASP, 2 runs (2 atoms): 6 to 25 s each on 16 vCPUs (AMD EPYC).", "RPBE single point of a molecule, in VASP (2 atoms): 8 s on 16 vCPUs (AMD EPYC)."]}